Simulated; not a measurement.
{"formula": "BaRhO3", "space_group": "R-3m", "property": "magnetocrystalline anisotropy and orbital moments", "method": {"name": "r²SCAN with spin–orbit coupling, by second variation with a local stand-in for r²SCAN's exchange–correlation kernel in the spins' response", "program": "dft", "known_error": "On 20 ferromagnetic metals in our tests, given their measured structures and orders, it had the measured easy direction for 15 and the anisotropy constant within a factor of two for 10, but another order can reverse its sign."}, "notes": ["These values belong to the calculated collinear order, which may well not be the real one, and another order would have others.", "The finest k-mesh has 1,568 points, with 121 empty bands and a smearing of 0.1 eV.", "An element's sites are numbered as they come in the structure.", "The remaining notes are on the crystal's structure and ground state.", "Without a U, r²SCAN can turn an insulating oxide or halide with moments into a metal.", "r²SCAN can give a metal moments that are too large, or that the real one lacks, and can choose the wrong order."], "caution": "The crystal's structure or ground state is in some doubt; see the notes after the results.", "values": {"anisotropy_constant_MJ_per_m3": null}, "structure": {"cell": {"a": 5.745, "c": 22.009}, "sites": [["Ba", "3a", 0, 0, 0], ["Ba", "6c", 0, 0, 0.2217], ["Rh", "3b", 0, 0, 0.5], ["Rh", "6c", 0, 0, 0.3828], ["O", "9e", 0.5, 0, 0], ["O", "18h", 0.1537, 0.8463, 0.5593]], "relaxed_in": "r²SCAN", "starting_structure": "a calculated one from the Alexandria database"}, "ground_state": {"method": "r²SCAN", "program": "dft", "energy_above_hull_meV_per_atom": 7, "magnetic_order": "ferromagnetic"}, "notes_on_the_results": {"notes": ["None of the figures below is given as a value, since it is an oxide or a halide that comes out as a metal, which is often false and then spoils the anisotropy.", "Spin–orbit coupling is added to the collinear state by second variation. In r²SCAN the spin moments within atomic spheres are Rh1 0.46, Rh2 0.60, O1 0.18, O2 0.07 μB. The net spin moment gives μ₀M = 0.17 T.", "The easy axis comes out as c. Spins at right angles to it, along a, cost 0.53 meV per magnetic atom more, so K = 1.20 MJ/m³, to within about 0.25 from the k-points and their smearing.", "Orbital moments within atomic spheres, in second variation, with the spins along c and then along a, and positive where parallel to the atom's spin: Rh1 0.079 and 0.000; Rh2 0.069 and 0.023; O1 0.007 and 0.008; O2 0.005 and 0.004 μB.", "The remaining notes are on the crystal's structure and ground state.", "The crystal lies 7 meV per atom above another structure of this formula, one from our own calculations in space group Pnma.", "The Rh ions lie on a symmetry axis and, by a rough count from the net moment, may have their d level partly filled, and no run started from a Jahn–Teller distortion that alternates from ion to ion. So r²SCAN could have missed a gap that needs such a distortion, or an order of the orbitals or charges.", "The ground state leaves out spin–orbit coupling, which is strong on Rh, and can change or remove the moments, and with them the order and any gap."]}, "run_times": {"this_property": ["r²SCAN single point with force-theorem magnetic anisotropy, 2 runs (15 atoms, 196 k-points, spin-polarised): 40 s and 44 s (1,568-point k-mesh for the non-self-consistent bands) on 16 vCPUs.", "pymatgen, Ewald sums of magnetic dipoles: 1 s on 4 vCPUs (AMD EPYC).", "Together these used 22 vCPU-minutes."]}}